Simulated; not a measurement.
{"formula": "Ba4Mn3O10", "space_group": "Cmce", "property": "altermagnetism and spin splitting", "method": {"name": "r²SCAN+U (U = 1.7 eV on Mn)", "program": "dft", "known_error": "Its classing of a given order agreed with a second analysis for all 137 antiferromagnets in our tests, and r²SCAN overstated the largest splitting by 40% in the one metal that we set against photoemission (Yang et al., arXiv:2405.12575)."}, "notes": ["These values belong to the calculated collinear order, which may well not be the real one, and another order would have others.", "In the calculated order, spins are opposed in all of the Mn1–Mn2 pairs at 2.54 Å. An element's sites are numbered as they come in the structure. The real crystal's pattern can be another.", "A mean splitting is over a k-mesh with points where symmetry allows no splitting, which in our tests made it typically 5% too low, and can hide most of a small one.", "The remaining notes are on the crystal's structure and ground state.", "In our tests on oxides, the gap in r²SCAN with a U missed measured ones by 0.5 eV on average, and was about as often too wide as too narrow.", "r²SCAN+U can choose the wrong magnetic order, or give one to a crystal that really has none."], "caution": "Some of these results are doubtful; see the notes after them.", "structure": {"cell": {"a": 5.692, "b": 13.131, "c": 12.782}, "sites": [["Ba", "8f", 0, 0.0385, 0.3587], ["Ba", "8f", 0, 0.2442, 0.111], ["Mn", "4a", 0, 0, 0], ["Mn", "8f", 0, 0.1239, 0.8472], ["O", "8e", 0.25, 0.383, 0.25], ["O", "8f", 0, 0.0331, 0.1447], ["O", "8f", 0, 0.2384, 0.3535], ["O", "16g", 0.2193, 0.1027, 0.9619]], "relaxed_in": "r²SCAN+U (U = 1.7 eV on Mn)", "starting_structure": "a calculated one from the Materials Project"}, "values": {"is_altermagnet": true, "largest_spin_moment_within_a_sphere_μB": 2.55, "wave_type": "d", "mean_splitting_in_the_top_1_eV_of_filled_states_eV": 0.007, "mean_splitting_in_the_bottom_1_eV_of_empty_states_eV": 0.002, "largest_splitting_in_those_filled_states_eV": 0.062, "is_clearly_below_other_sorts_of_order": false, "best_other_order_less_best_altermagnet_meV_per_magnetic_atom": -0.1}, "measured": ["Measured: ordered moment 2.23 μB (orthorhombic, zigzag chains of face-sharing trimers, powder, for Mn, neutron diffraction)."], "ground_state": {"method": "r²SCAN+U", "program": "dft", "energy_above_hull_meV_per_atom": 0, "magnetic_order": "antiferromagnetic"}, "notes_on_the_results": {"notes": ["It is an altermagnet, of d-wave type. No translation or inversion takes one spin's atoms to the other's, but a twofold rotation does. So the two spins' bands are split, with a sign that changes across two surfaces through Γ. Of the orders that were searched, the best that isn't an altermagnet lies within 0.5 meV per Mn of it, which is too close to rank. That compares the best order of each sort on the structure and k-points of the search's rougher runs, and so leaves out what each gains by relaxing. The two oppose about the same shares of the near pairs of spins, so a list of orders by those shares may show them as one. An order that alternates from cell to cell is no altermagnet. For each of the 5 distinct ways to double the cell, the one that is most like this order was also run, with no atom moved from this order's own relaxed structure. The lowest of those, which alternates across the (010) planes, lies within 0.5 meV per Mn of it, which is too close to rank. The energy that is given for the best other order counts the lowest of the doubled cells too.", "The splittings leave out spin–orbit coupling, and are between each band and the same band of the other spin at its k-point. The largest splitting found in the top 1 eV of the filled states is 0.062 eV, between −1.06 and −0.99 eV from the valence top, at a point near k = (0.42, 0.25, 0.17). Bands are paired in order of energy, which understates a splitting where they cross. Here k is in the reciprocal axes of the conventional cell.", "The remaining notes are on the crystal's structure and ground state.", "In rougher runs, whose k-points may differ, another magnetic order has nearly the lowest one's energy, and a gap in r²SCAN+U that is about 0.3 eV narrower."]}, "run_times": {"this_property": ["r²SCAN+U single point, 6 runs (spin-polarised): from 34 s (34 atoms, 96 k-points) to 1.7 min (68 atoms, 48 k-points) on 16 vCPUs (AMD EPYC), summing to 7.2 min."]}}